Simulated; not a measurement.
{"fragment": "CH3CH(CH3)NCHCH3", "formula": "C5H11N", "face": "NiAl(100)", "about": "Part of a network of reactions for the thermal atomic layer deposition of NiAl on itself. The slab was cut from the crystal at rev-vdW-DF2's lattice (a = 2.881 Å), and is 8.6 Å thick, with its lowest 57% of atoms held and Al outermost. In rev-vdW-DF2 its surface energy is 26% above that of the lowest face that was tried, (110), at chemical potentials midway between those of the film's equilibria with its two neighbouring solids. In rev-vdW-DF2's tests of this slab with Cl, CO and an adatom, a finer k-mesh than the energies' moved an energy of adsorption by up to 0.02 eV (1.4%), a wider cell (where the site was the same) by 0.007 eV (0.4%), and more held layers by 0.03 eV (1.9%), where the percentages are of those energies' mean size.", "method": "Plane-wave PAW DFT. rev-vdW-DF2 made the structures and vibrations, from starts that learned potentials proposed, and r²SCAN+rVV10, optB88-vdW and RPBE are single points on those structures. optB88-vdW is close kin to rev-vdW-DF2, so their agreement shows little, and RPBE has no dispersion, so it binds large fragments too weakly. A star marks what is adsorbed. Each fragment is alone in its cell on a clean face, where a film that grows is crowded and rough. Energies are electronic, with no zero-point energy unless they say so. The slab is Al48Ni36, with its lowest 48 atoms held, in a cell of 1.00 nm² by 27.5 Å, with a dipole correction. Its k-mesh is 2×2 shifted for structures and 3×3 shifted for energies, which are extrapolated from a Gaussian smearing of 0.2 eV. Each energy had a search for lower electronic states. rev-vdW-DF2's also tested for a magnet, and the other methods have spin only where it found one. Free molecules and solids were relaxed in rev-vdW-DF2 too, in cells and meshes of their own, and each method has one cutoff for them and the slab. Atoms count as bonded within 1.22 times the sum of their covalent radii plus 0.1 Å, and hollows of different stacking aren't told apart. Wavenumbers are with the slab held still, so by the reduced mass the stretch of a bond to one of its atoms is too low, by up to about half where that atom is much the lighter.", "search": "The learned potential PET-MAD relaxed 112 starts, which were made by docking it at random sites. It then tried 96 changes to the lowest. Another learned potential relaxed 144 more starts. DFT relaxed 5 of the proposed structures.", "known_errors": ["Against 9 binding energies of H, O and small molecules on Ru, Rh and Ir, derived from measurements, the mean absolute error was 0.33 eV (29% of the mean size) in rev-vdW-DF2, 0.49 (43%) in r²SCAN+rVV10, 0.33 (29%) in optB88-vdW and 0.29 (25%) in RPBE. In rev-vdW-DF2, all of them were too strong. RPBE's error is mostly that of NH₃ and two alkanes, which it binds too weakly or not at all. In rev-vdW-DF2, 7 differences between them of over 0.2 eV (0.61 on average) were 25% off, and 100% had the right sign. So rev-vdW-DF2 missed our pass mark (0.2 eV and 25%, with differences under 50% off and 85% right in sign). Trends between faces are barely tested. No measured case had a halogen, a precursor or a large ligand, or was on Mo or a compound.", "A random 75 early fragments were searched again, about three times as hard and from another seed. In rev-vdW-DF2 that found a state over 0.1 eV lower (3% of a mean formation energy) in 6 of them, by at most 0.8 eV. The larger ones among them had had about 50 to 65 starts on PET-MAD, where later ones have 112."], "adsorption_energy_eV": {"reaction": "CH3CH(CH3)NCHCH3(g) → CH3CH(CH3)NCHCH3*", "rev-vdW-DF2": -2.43, "r²SCAN+rVV10": -2.6, "optB88-vdW": -2.54, "RPBE": -1.11, "range": "1.49 eV, 69% of their mean size (0.17 eV without RPBE)", "signs": "agree"}, "formation_energy_eV": {"reaction": "5 CH4(g) + NH3(g) → CH3CH(CH3)NCHCH3* + 6 H2(g)", "rev-vdW-DF2": 2.09, "r²SCAN+rVV10": 2.52, "optB88-vdW": 1.93, "RPBE": 4.12, "range": "2.19 eV, 82% of their mean size (0.59 eV without RPBE)", "signs": "agree"}, "desorption": {"about": "Whole, by detailed balance with an ideal gas, assuming that every collision sticks with no barrier, on 15 sites a nm². It may react sooner. The adsorbate's atoms vibrate harmonically on a rigid slab, with imaginary modes and those under 50 cm⁻¹ raised to that, which understates the entropy of what is loosely bound.", "°C": [200, 300, 400], "rev-vdW-DF2_zero_point_change_on_adsorbing_eV": 0.02, "free_energy_of_adsorption_at_10_Pa_eV": {"rev-vdW-DF2": [-0.99, -0.7, -0.41], "r²SCAN+rVV10": [-1.17, -0.87, -0.58], "optB88-vdW": [-1.11, -0.81, -0.52], "RPBE": [0.33, 0.62, 0.91]}, "log10_rate_constant_per_s": {"rev-vdW-DF2": [-6.6, -2.2, 0.8], "r²SCAN+rVV10": [-8.5, -3.8, -0.5], "optB88-vdW": [-7.9, -3.3, 0.0], "RPBE": [7.4, 9.4, 10.7], "range": [15.9, 13.2, 11.2], "range_without_RPBE": [1.9, 1.6, 1.3]}}, "in_rev-vdW-DF2": {"bonded": "C to 1 Al; N to 2 Al", "bonds_to_the_slab_Å": {"C5–Al(s)": [2.09], "N7–Al(s)": [1.98, 2.08]}, "own_bonds_Å": {"C1–C5": 1.53, "C5–N7": 1.52, "N7–C8": 1.51, "C8–C10": 1.53, "C8–C14": 1.53}, "bader_charge_e": -1.61, "bader_charges_e": {"C1": 0.01, "C5": -0.33, "N7": -1.47, "C8": 0.3, "C10": 0.02, "C14": 0.01}, "work_function_eV": {"clean": 4.22, "with_it": 3.63}, "largest_move_of_a_slab_atom_Å": 0.31, "wavenumbers_cm-1": "64 79 92 99 183 194 209 213 257 271 297 379 398 457 549 635 746 824 895 907 923 928 993 1051 1095 1114 1133 1152 1291 1311 1338 1346 1350 1368 1401 1421 1429 1441 1445 1451 2822 2848 2896 2912 2928 2940 2976 2981 2994 3007 3028", "poses_and_their_eV_above_it_on_the_structures_mesh": [["C to 1 Al; N to 2 Al", 0.0], ["C to 1 Al; N to 2 Al", 0.07], ["C to 1 Al; N to 2 Al", 0.16], ["C to 1 Al; N to 1 Al", 0.28]], "structure_Å": "C1 0.00 0.00 2.77; H2 0.60 0.84 2.37; H3 0.68 -0.86 2.85; H4 -0.30 0.29 3.79; C5 -1.18 -0.34 1.87; H6 -1.82 -1.08 2.40; N7 -2.09 0.83 1.53; C8 -2.85 1.44 2.67; H9 -3.70 1.97 2.18; C10 -3.47 0.41 3.61; H11 -4.17 0.91 4.29; H12 -4.04 -0.35 3.04; H13 -2.71 -0.10 4.22; C14 -2.07 2.52 3.43; H15 -2.75 3.07 4.09; H16 -1.62 3.25 2.73; H17 -1.26 2.10 4.04; Al(s) -0.70 -1.34 0.10; Al(s) -3.11 0.14 -0.02; Al(s) -1.48 2.22 0.10"}, "run_times": ["a search for a fragment's poses with the learned potential PET-MAD (101 atoms): 673 s on 16 vCPUs (Intel Xeon).", "relaxations with a learned potential, and not DFT (101 atoms): 21 s on one shared H100.", "rev-vdW-DF2 relaxation of a slab, 6 runs (84 to 101 atoms): 53 to 408 s each on 16 vCPUs (AMD EPYC, Intel Xeon).", "rev-vdW-DF2 single point on a slab, with a search for lower electronic states, 3 runs (84 to 101 atoms): 37 to 362 s each on 16 vCPUs (AMD EPYC, Intel Xeon).", "r²SCAN+rVV10 single point on a slab, with a search for lower electronic states, 2 runs (84 to 101 atoms): 130 to 210 s each on 16 vCPUs (AMD EPYC, Intel Xeon).", "optB88-vdW single point on a slab, with a search for lower electronic states, 2 runs (84 to 101 atoms): 63 to 73 s each on 16 vCPUs (AMD EPYC, Intel Xeon).", "RPBE single point on a slab, with a search for lower electronic states, 2 runs (84 to 101 atoms): 44 to 48 s each on 16 vCPUs (Intel Xeon).", "rev-vdW-DF2 force constants of an adsorbate by finite differences in the DFT code, 3 runs (101 atoms): 443 to 597 s each on 16 vCPUs (AMD EPYC)."]}